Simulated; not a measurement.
{"conductor": "Cu (fcc)", "boundary": "Σ9 (114)[1-10] symmetric tilt boundary", "disorientation_deg": 38.9, "guest": "Ni", "series": ["The resistance that guests add to the Σ9 (114)[1-10] symmetric tilt boundary of Cu (fcc)", "The resistance that Ni adds to conductors' grain boundaries"], "method": "Landauer transmission at zero bias between two semi-infinite perfect crystals, from plane-wave PAW DFT in our DFT code, in r²SCAN, PBEsol and LAK (the meta-GGA of Lebeda, Aschebrock and Kümmel), all on one structure. The junction's potential comes from a slab of 128 atoms, with about 15 Å or more of each crystal, k-points that span 38 Å or more, a Gaussian smearing of 0.1 eV and no search for lower electronic states. Each crystal's potential comes from a bulk run of its own. The plane waves fade out smoothly around 480 eV in r²SCAN, 360 eV in PBEsol and 570 eV in LAK. The conductance per area, G, is averaged over the electrons' energies at 300 K, with the atoms at rest, and is summed over 1,406 inequivalent k-points in r²SCAN, which the program refined. With G₁ and G₂ the perfect crystals' ballistic conductances, the specific resistance is 1/G − (1/G₁ + 1/G₂)/2, a formula that takes the arriving electrons' directions to be randomised. 1 fΩ m² is 10⁻¹⁵ Ω m². Those sizes and methods are of the cell with 3.69 guests per nm². The clean boundary has the same cutoffs, in its own repeat.", "structure_found_by": "The clean boundary is flat, ordered and at 0 K. 12,279 trials on interatomic potentials, ranked by the learned potential PET-MAD, proposed its forms. r²SCAN relaxed the best in a periodic bicrystal, whose boundaries are about 11 Å apart, and this is the lowest that ended soundly, or the simplest that ties with it. It was then set between two perfect crystals at r²SCAN's lattice, which were held at the offset of that bicrystal's grains, and r²SCAN relaxed the 24 Å between them again, in a slab with about 7 Å or more of each. At 0.92 guests per nm², a learned potential proposed the guest's sites, r²SCAN relaxed 9 of them, and the lowest sound one was taken. Each denser cell starts from that site in a smaller repeat, with no new search, so it needn't be the lowest form at its coverage, and whether it would form wasn't calculated. Every cell was relaxed as a bicrystal with guests at one of its two boundaries, whose grains could part and slide, and then between perfect crystals as the clean one was. The guests are an ordered array, and not a random one. The dilute guest had no moment over 0.1 μB, so no cell has spin.", "tests": "On 15 ordered grain boundaries in 11 conductors, 25 Å of each crystal in the slab changed the resistance by at most 0.5%. Relaxing a region about 10 Å thicker around each of those boundaries changed its resistance by at most 2%. As a second code, SIESTA with TBtrans repeated 200 of our smaller ordered boundaries in PBEsol, on the same structures and by the same formula. Of those, 95 had a guest, and 183 were drawn at random. It gave no result on 2 more. Our DFT code's whole resistance differed from SIESTA's by a median 1.3%, and by at most 20%. In seven null tests, in which the guest was the host's own atom in a shaken supercell, the resistance came within 1.5% of the clean boundary's, and our margin for a real change is twice that. Without the refined run, what the guests add in the main method moved by a median 0.2% of the clean boundary's resistance, and by at most 3%, in 51 cells of 19 cases. A null test at copper's coherent twin was then 3.6% off, so without that run the margin is 7% at a boundary that reflects under a tenth.", "lab_check": "We found no usable measurement of what a known amount of an impurity adds to a boundary's resistance. On elemental metals' clean boundaries this method missed its lab check, as in earlier studies, since real polycrystals resisted up to several times as much.", "doubts": ["Some of these results are doubtful; see the notes after them."], "the_dilute_site": {"about": "In r²SCAN, PBEsol and RPBE, on r²SCAN's structures, scaled to each method's lattice, at a fixed length and at 0 K. A negative energy favours the boundary over the guest's lowest site in the bulk. In 20 tests, twice the area moved such an energy by about 0.04 eV on average (3 to 6% of the mean size), and by 0.2 eV at most. The lab check above isn't of these energies.", "sort": "in place of Cu", "distance_from_the_boundary's_plane_A": 3.02, "segregation_energy_eV": {"r²SCAN": 0.01, "PBEsol": 0.01, "RPBE": 0.0}}, "by_coverage": [{"guests_per_nm2": 0.92, "guests'_spacing_along_their_rows_and_between_those_A": [10.1, 10.7], "doubts": ["Some of these results are doubtful; see the notes after them."], "results": {"r²SCAN": {"specific_resistance_fOhm_m2": 0.127, "conductance_per_fOhm_m2": 0.9902, "perfect_crystal's_ballistic_conductance_per_fOhm_m2": 1.13, "percent_of_channels_reflected": 12.6, "program's_estimate_of_the_k_sum's_error_in_the_conductance_percent": 0.3}, "PBEsol": {"specific_resistance_fOhm_m2": 0.127, "conductance_per_fOhm_m2": 0.9924, "perfect_crystal's_ballistic_conductance_per_fOhm_m2": 1.14, "percent_of_channels_reflected": 12.6, "program's_estimate_of_the_k_sum's_error_in_the_conductance_percent": 0.2}, "LAK": {"specific_resistance_fOhm_m2": 0.132, "conductance_per_fOhm_m2": 0.9838, "perfect_crystal's_ballistic_conductance_per_fOhm_m2": 1.13, "percent_of_channels_reflected": 12.9, "program's_estimate_of_the_k_sum's_error_in_the_conductance_percent": 0.3}}, "clean_boundary's_specific_resistance_fOhm_m2": {"r²SCAN": 0.118, "PBEsol": 0.118, "LAK": 0.122}, "added_resistance_fOhm_m2": {"r²SCAN": 0.009, "PBEsol": 0.009, "LAK": 0.009}, "added_as_percent_of_the_clean": {"r²SCAN": 8, "PBEsol": 8, "LAK": 8}, "agreement": "All 3 methods with a value have it raise the resistance, by 8%.", "in_r²SCAN": {"guest's_neighbours_within_1.25_times_its_shortest_bonds_A": {"Cu": [2.42, 2.43, 2.44, 2.44, 2.45, 2.45, 2.48, 2.48, 2.51, 2.52, 2.52]}, "widening_over_the_clean_boundary_A": 0.0, "grains'_slide_from_the_start_A": 0.01, "largest_change_in_a_distance_under_3.5_A_from_the_start_A": 0.03, "guest's_Bader_charge_e": -0.09}, "notes_on_the_results": {"doubts": ["In r²SCAN and PBEsol and LAK this cell or the clean one lacks the second, refined self-consistent run, so their difference is less sure."]}}, {"guests_per_nm2": 3.69, "guests'_spacing_along_their_rows_and_between_those_A": [2.5, 10.7], "doubts": ["Some of these results are doubtful; see the notes after them."], "results": {"r²SCAN": {"specific_resistance_fOhm_m2": 0.159, "conductance_per_fOhm_m2": 0.9604, "perfect_crystal's_ballistic_conductance_per_fOhm_m2": 1.13, "percent_of_channels_reflected": 15.2, "program's_estimate_of_the_k_sum's_error_in_the_conductance_percent": 0.2}, "PBEsol": {"specific_resistance_fOhm_m2": 0.159, "conductance_per_fOhm_m2": 0.9624, "perfect_crystal's_ballistic_conductance_per_fOhm_m2": 1.14, "percent_of_channels_reflected": 15.3, "program's_estimate_of_the_k_sum's_error_in_the_conductance_percent": 0.2}, "LAK": {"specific_resistance_fOhm_m2": 0.163, "conductance_per_fOhm_m2": 0.9546, "perfect_crystal's_ballistic_conductance_per_fOhm_m2": 1.13, "percent_of_channels_reflected": 15.5, "program's_estimate_of_the_k_sum's_error_in_the_conductance_percent": 0.2}}, "clean_boundary's_specific_resistance_fOhm_m2": {"r²SCAN": 0.118, "PBEsol": 0.118, "LAK": 0.122}, "added_resistance_fOhm_m2": {"r²SCAN": 0.041, "PBEsol": 0.041, "LAK": 0.041}, "added_as_percent_of_the_clean": {"r²SCAN": 35, "PBEsol": 35, "LAK": 33}, "agreement": "All 3 methods with a value have it raise the resistance, by 33% to 35%.", "in_r²SCAN": {"guest's_neighbours_within_1.25_times_its_shortest_bonds_A": {"Cu": [2.42, 2.42, 2.43, 2.43, 2.44, 2.44, 2.46, 2.46, 2.52], "Ni": [2.53, 2.53]}, "widening_over_the_clean_boundary_A": -0.03, "grains'_slide_from_the_start_A": 0.04, "largest_change_in_a_distance_under_3.5_A_from_the_start_A": 0.06, "guest's_Bader_charge_e": -0.09}, "notes_on_the_results": {"doubts": ["In r²SCAN and PBEsol and LAK this cell or the clean one lacks the second, refined self-consistent run, so their difference is less sure."]}}], "the_boundary": {"about": "In r²SCAN, for the clean boundary in the periodic bicrystal. A bond joins atoms within 3.05 Å. An atom is disturbed if its neighbours lie, as a root mean square, over a tenth of the shortest bond from their places in either grain. The grains are distorted even in their middles, so the bicrystal's two boundaries interact. ", "lattice_constants_A": [3.576, 3.576, 3.576], "energy_J_m2": 0.664, "excess_volume_A3_per_A2": 0.12, "repeat's_area_A2": 27.1, "the_boundary's_plane_is": "a glide plane", "disturbed_atoms_per_nm2": 51.6, "net_bonds_missing_per_nm2": 7.4, "shortest_distances_A": {"bicrystal": {"Cu–Cu": 2.41}, "bulk": {"Cu–Cu": 2.53}}}, "structure_at_3.69_guests_per_nm2": {"guest's_place_among_the_atoms_between_counted_from_0": 21, "repeat_in_the_plane_A": [[2.5284, 0.0, 0.0], [0.0, 10.727, 0.0]], "lower_crystal": {"fills_the_heights_below_A": -0.371, "vectors_A": [[-2.5284, 0.0, 0.0], [0.0, -10.727, 0.0], [1.2642, -4.1716, 0.4214]], "atoms_A": [["Cu", 1.897, 8.049, 5.739]]}, "atoms_between_A": [["Cu", 1.898, 2.099, -0.163], ["Cu", 0.633, 8.645, 0.25], ["Cu", 1.897, 4.483, 0.692], ["Cu", 0.633, 0.31, 1.085], ["Cu", 1.898, 6.863, 1.52], ["Cu", 0.633, 2.704, 1.944], ["Cu", 1.898, 9.244, 2.338], ["Cu", 0.633, 5.093, 2.809], ["Cu", 1.897, 0.906, 3.172], ["Cu", 0.633, 7.467, 3.628], ["Cu", 1.897, 3.313, 4.052], ["Cu", 0.633, 9.833, 4.427], ["Cu", 1.898, 5.716, 4.936], ["Cu", 0.633, 1.5, 5.245], ["Cu", 1.898, 8.06, 5.755], ["Cu", 0.634, 3.947, 6.146], ["Cu", 1.898, 10.418, 6.5], ["Cu", 0.634, 6.332, 7.114], ["Cu", 1.898, 2.131, 7.277], ["Cu", 0.634, 8.65, 7.891], ["Cu", 1.898, 4.538, 8.262], ["Ni", 0.633, 0.382, 8.457], ["Cu", 0.634, 2.644, 9.328], ["Cu", 1.898, 6.906, 9.413], ["Cu", 1.898, 9.556, 9.846], ["Cu", 0.634, 4.81, 10.411], ["Cu", 0.634, 0.752, 10.851], ["Cu", 0.634, 8.166, 11.378], ["Cu", 1.899, 2.763, 11.504], ["Cu", 1.898, 6.144, 12.003], ["Cu", 1.899, 10.21, 12.488], ["Cu", 0.634, 4.187, 13.006], ["Cu", 0.634, 1.556, 13.482], ["Cu", 1.898, 8.042, 13.552], ["Cu", 1.898, 5.765, 14.418], ["Cu", 0.634, 9.93, 14.64], ["Cu", 1.898, 3.308, 14.994], ["Cu", 0.634, 7.544, 15.625], ["Cu", 1.898, 1.0, 15.789], ["Cu", 0.634, 5.087, 16.414], ["Cu", 1.898, 9.354, 16.76], ["Cu", 0.634, 2.735, 17.144], ["Cu", 1.898, 6.903, 17.657], ["Cu", 0.634, 0.395, 17.968], ["Cu", 1.898, 4.508, 18.482], ["Cu", 0.634, 8.717, 18.851], ["Cu", 1.898, 2.144, 19.275], ["Cu", 0.634, 6.311, 19.732], ["Cu", 1.898, 10.499, 20.095], ["Cu", 0.634, 3.922, 20.568], ["Cu", 1.898, 8.11, 20.959], ["Cu", 0.634, 1.543, 21.384], ["Cu", 1.898, 5.718, 21.819], ["Cu", 0.634, 9.892, 22.213], ["Cu", 1.898, 3.326, 22.655], ["Cu", 0.634, 7.508, 23.067]], "upper_crystal": {"fills_the_heights_above_A": 23.276, "vectors_A": [[2.5284, 0.0, 0.0], [0.0, 10.727, 0.0], [-1.2642, 4.1716, 0.4214]], "atoms_A": [["Cu", 0.634, 2.732, 17.166]]}}, "notes_on_the_results": {"doubts": ["Few or none of the search's random starts led straight to this form, so a lower one may well exist.", "In r²SCAN the guest hardly binds to this boundary, if at all, so it wouldn't gather there. Its site lies 3.0 Å from the plane, inside a grain."]}, "run_times": ["r²SCAN relaxation between two leads, in our DFT code (90 atoms): 10 s on one H200.", "r²SCAN relaxation of a bicrystal and its third vector, in our DFT code, 2 runs (216 atoms): 141 to 465 s each on 32 vCPUs (AMD EPYC 9755, Intel Xeon).", "r²SCAN relaxation between two leads, in our DFT code, in which at least one calculation stopped for want of memory: 503 s on 32 vCPUs (AMD EPYC).", "r²SCAN relaxation between two leads, in our DFT code (360 atoms): 52 s on one H100.", "r²SCAN transmission in our DFT code, 3 runs (128 to 512 atoms): 77 to 1,413 s each on one H100.", "PBEsol transmission in our DFT code, 3 runs (128 to 512 atoms): 89 to 1,344 s each on one H100.", "LAK transmission in our DFT code, 3 runs (128 to 512 atoms): 95 to 1,730 s each on one H100.", "r²SCAN relaxation of a bicrystal and its third vector, in our DFT code, 2 runs (54 atoms): 35 to 85 s each on 16 vCPUs (AMD EPYC, Intel Xeon 6975P-C).", "r²SCAN relaxation between two leads, in our DFT code (90 atoms): 486 s on 32 vCPUs (Intel Xeon)."]}